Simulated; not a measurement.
{"formula": "Zn2MoO4(TeO3)", "space_group": "P2_1", "property": "Pockels effect", "method": {"name": "r²SCAN perturbation theory for χ⁽²⁾, the Raman tensors, the Born charges and the vibrations at Γ, in a clamped cell at 0 K and at low optical frequency", "program": "The DFT code, with our own scripts for combining those by Veithen, Gonze and Ghosez's formula", "known_error": "In our tests on ten bulk crystals with gaps over 1.5 eV in r²SCAN, a main entry was typically 16% from the measured one and 0.6 to 1.3 times it, but three or four times off against films of AlN and GaN, and other entries were rougher."}, "notes": ["r is in Voigt's notation, with x along a, y along b and z normal to both. Symmetry gives the entries that aren't listed, and all change sign in the inverted crystal.", "Each largest value is over all polarisations of the light and directions of the field. The field's sense, which isn't given, is the one that makes r positive, and its parts' signs follow that.", "A field E changes the refractive index n by −n³rE/2.", "A direction in square brackets is a lattice vector's.", "The electrons' and the ions' parts are given for the six largest entries only.", "r²SCAN can make the gap of an oxide of Zn far too narrow and the electrons' response too large, as in our tests it made ZnO's d₃₃ three times what Zu et al. (arXiv:2304.14532) measured.", "The values leave out spin–orbit coupling.", "The remaining notes are on the crystal's structure and ground state.", "In a wide-gap oxide of Ti, V, Nb, Ta, Mo or W, the gap in r²SCAN is typically 0 to 15% below the measured edge of absorption, by our tests."], "values": {"largest_r_pm_per_V": 3.9, "largest_n3r_pm_per_V": 31.2, "largest_n3r_over_the_permittivity_along_the_field_pm_per_V": 3.15, "of_the_largest_r": {"light_polarised": "along [101]", "field": "along b", "electrons_part_pm_per_V": 0.01, "ions_part_pm_per_V": 3.88, "clamped_permittivity_along_the_field": 9.9, "vibrations_that_give_most": [{"frequency_cm-1": 79, "part_pm_per_V": 1.81, "kinetic_energy": "33% on O, 32% on Mo, 21% on Te and 13% on Zn"}]}, "r_pm_per_V": {"r32": 3.0, "r43": 1.59, "r52": 1.56, "r41": 1.29, "r12": 1.16, "r63": 0.75, "r61": 0.54, "r22": 0.28}, "electrons_parts_pm_per_V": {"r32": 0.12, "r43": 0.12, "r52": -0.17, "r41": -0.17, "r12": 0.27, "r63": -0.17}, "ions_parts_pm_per_V": {"r32": 2.88, "r43": 1.47, "r52": 1.73, "r41": 1.46, "r12": 0.9, "r63": 0.92}, "refractive_indices_for_light_polarised": {"at θ = 53° from z and φ = 180° from x": 1.93, "along b": 1.933, "at θ = 37° from z and φ = 0° from x": 2.001}}, "structure": {"cell": {"a": 5.163, "b": 8.43, "c": 7.267, "beta": 99.53}, "sites": [["Zn", "2a", 0.0233, 0, 0.2616], ["Zn", "2a", 0.4476, 0.176, 0.9859], ["Mo", "2a", 0.4227, 0.67, 0.4832], ["Te", "2a", 0.0141, 0.8886, 0.8574], ["O", "2a", 0.1882, 0.346, 0.954], ["O", "2a", 0.2057, 0.6972, 0.8689], ["O", "2a", 0.2212, 0.5204, 0.5522], ["O", "2a", 0.2454, 0.8484, 0.4473], ["O", "2a", 0.2522, 0.9891, 0.0487], ["O", "2a", 0.2872, 0.1935, 0.3453], ["O", "2a", 0.4966, 0.1096, 0.7337]], "relaxed_in": "r²SCAN", "starting_structure": "a measured one from the Crystallography Open Database"}, "ground_state": {"method": "r²SCAN", "program": "dft", "energy_above_hull_meV_per_atom": 0, "magnetic_order": "none"}, "notes_on_the_results": {"notes": ["The electrons' response keeps r²SCAN's own gap, which is about 3.8 eV on its k-mesh, though a mesh can miss the band edges. The cell is clamped, as above its acoustic resonances, so the part that a piezoelectric strain adds is left out.", "The product n³r is largest for about the same light and field as r.", "The ratio of n³r to the clamped permittivity along the field is largest for about the same light and field as r."]}, "run_times": {"this_property": ["r²SCAN DFPT Raman tensors and χ⁽²⁾ with their ground state (22 atoms, 18 k-points, 36-point k-mesh for the density and further k-points of its own for the field's response): 1.9 min on 16 vCPUs (AMD EPYC).", "r²SCAN DFPT Γ-point phonons, permittivity and Born charges with their ground state (22 atoms, 36 k-points, further k-points of its own for the field's response): 92 s on 16 vCPUs (AMD EPYC).", "Together these used 55 vCPU-minutes."]}}